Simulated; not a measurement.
{"formula": "La2Au4SnGe3", "space_group": "P-4m2", "property": "plasma frequency and Fermi velocity", "method": {"name": "r²SCAN", "program": "The DFT code and BoltzTraP2 26.3.1", "known_error": "In our tests on 28 metals, its plasma frequencies missed the measured ones by 13% in the median and were mostly too high, most of all in the magnets Fe and FeSn, at 1.7 and 2.6 times the measured."}, "notes": ["BoltzTraP2 interpolated the bands from 4125 irreducible k-points. The sums over the Fermi surface are at 300 K, without spin–orbit coupling. The plasma frequency is Drude's, unscreened. All electrons are taken to have one mean free path λ, which isn't calculated. Correlations that make electrons heavier are left out."], "structure": {"cell": {"a": 4.463, "c": 10.995}, "sites": [["La", "2g", 0, 0.5, 0.2327], ["Au", "1a", 0, 0, 0], ["Au", "1b", 0.5, 0.5, 0], ["Au", "2g", 0, 0.5, 0.6448], ["Sn", "1c", 0.5, 0.5, 0.5], ["Ge", "1d", 0, 0, 0.5], ["Ge", "2g", 0, 0.5, 0.8719]], "relaxed_in": "r²SCAN", "starting_structure": "a calculated one from the Alexandria database"}, "values": {"plasma_frequency_eV": 3.94, "rms_fermi_velocity_1e5_m_per_s": 5.68, "resistivity_times_mean_free_path_1e-16_ohm_m2": 19.5, "lowest_plasma_frequency_eV": 3.15, "highest_plasma_frequency_eV": 4.28, "resistivity_times_mean_free_path_along_best_axis_1e-16_ohm_m2": 16.6, "resistivity_times_mean_free_path_along_worst_axis_1e-16_ohm_m2": 30.1}, "ground_state": {"method": "r²SCAN", "program": "dft", "energy_above_hull_meV_per_atom": 7, "magnetic_order": "none"}, "notes_on_the_results": {"notes": ["The plasma frequency is 4.28 eV in the ab plane and 3.15 along c, with a root mean square of 3.94. On their own k-mesh, these sums have 0.40 states per eV and atom at the Fermi level.", "The resistivity times λ is 16.6 × 10⁻¹⁶ Ω m² in the ab plane and 30.1 along c, with a harmonic mean of 19.5."]}, "run_times": {"this_property": ["r²SCAN single point with band energies (10 atoms, 196 k-points, bands at 50 k-points): 30 s on 4 vCPUs (AMD EPYC).", "r²SCAN single point with band energies, 13 runs (10 atoms, 196 k-points): from 9 s (bands at 105 k-points) to 70 s (bands at 1,375 k-points) on 16 vCPUs (AMD EPYC), summing to 9.1 min.", "BoltzTraP2, band interpolation and Boltzmann transport, 5 runs (10 atoms): from 4 s (5 bands, 50 irreducible k-points) to 16 s (5 bands, 1,536 irreducible k-points) on 4 vCPUs (AMD EPYC), summing to 35 s.", "BoltzTraP2, band interpolation and Boltzmann transport (10 atoms, 5 bands, 4,125 irreducible k-points): 70 s on 32 vCPUs (AMD EPYC).", "Together these used 3.1 vCPU-hours."]}}